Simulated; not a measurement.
{"formula": "LuMnO3", "space_group": "P6_3cm", "property": "the elastic constants, and the bulk, shear and Young's moduli", "method": {"name": "small strains, starting from the crystal as relaxed in PBE", "program": "our DFT code", "run_in": "PBE", "as_run": ["Our DFT code strained the relaxed crystal, in PBE."], "in_general": "The cell is strained slightly along each independent direction, its atoms are relaxed, and the elastic constants are read from the stresses, in the ground state's own method and magnetic order. The moduli are Hill's means for a dense polycrystal at 0 K. They say how a perfect crystal gives at first, and nothing of when it yields or breaks. Our DFT code, VASP or ABINIT gives the forces and stresses, and our own scripts fit the constants to them. Outside our DFT code they also relax the atoms, and they correct VASP's stress for its cutoff."}, "notes": ["Our DFT code strained the relaxed crystal, in PBE."], "values": {"bulk_modulus_in_GPa": 159, "shear_modulus_in_GPa": 74, "Young's_modulus_in_GPa": 191}, "structure": {"cell": {"a": 6.049, "c": 11.471}, "sites": [["Lu", "2a", 0, 0, 0], ["Lu", "4b", "1/3", "2/3", 0.0479], ["Mn", "6c", 0.3338, 0, 0.2774], ["O", "2a", 0, 0, 0.302], ["O", "4b", "1/3", "2/3", 0.2565], ["O", "6c", 0.3042, 0, 0.1134], ["O", "6c", 0.362, 0, 0.4408]], "relaxed_in": "PBE", "starting_structure": "a measured one from the Crystallography Open Database"}, "notes_on_the_results": {"notes": ["Elastic constants in GPa (atoms relaxed under strains of about 1%, x along a and y in the plane of a and b, averaged over magnetic domains): C₁₁ = 217, C₁₂ = 107, C₁₃ = 121, C₃₃ = 327, C₄₄ = 93.6.", "A polycrystal, by Hill's mean: bulk modulus 159 GPa, shear modulus 73.5 GPa, Young's modulus 191 GPa, Poisson's ratio 0.30."], "on_the_method": {"caveats": ["Its ground state is ferrimagnetic by opposed spins, unequal in size or number, on sites that are all alike in the starting structure."]}}, "run_times": {"this_calculation": ["Our DFT code, PBE relaxation in a fixed cell for the elastic constants, 7 runs (30 atoms, 144 k-points, spin-polarised): from 53 s (2 steps) to 6.0 min (7 steps) on 16 vCPUs, summing to 22 min."]}}